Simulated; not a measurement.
{"formula": "CeNiPN", "space_group": "P4/nmm", "property": "magnetic ground state among collinear orders", "method": {"name": "r²SCAN", "program": "dft", "known_error": "On compounds of Ce, Yb and the actinides in our tests, it told rightly whether a magnet has a net moment or is an antiferromagnet in 29 of 41, and gave moments to 30 of 43 that have no magnetic order. Its competing phases and elements may have used any of our builds. Put on one zero, their energies agreed within 0.13 meV per atom in nine of ten, but about one magnetic run in fifty ended in another state."}, "notes": ["The moments are spins alone, and a site's is that within a sphere whose radius is about 0.4 of its atom's shortest bond.", "r²SCAN leaves the 4f electron of trivalent Ce at the Fermi level, which can make an insulator a metal. A partly filled 4f shell has several states in r²SCAN, and a calculation can end in one that is up to 0.1 eV per atom above the lowest.", "r²SCAN can give a metal moments that are too large, or that the real one lacks, and can choose the wrong order.", "The moment on Ce is the spin alone, without the orbital moment, which opposes the spin and is usually larger."], "caution": "Some of these results are doubtful; see the notes after them.", "values": {"magnetic_order": "antiferromagnetic", "kind_of_order_is_decided_in_this_method": true, "net_moment_μB_per_formula_unit": 0.0, "site_moments_μB": {"Ce": [0.7, -0.7], "Ni": [0.04, -0.04]}, "list_of_orders": [{"order": "the ground state's order (spins opposed in half of the Ce–Ce pairs at 3.76 Å, half at 3.79 Å, all at 5.31 Å and half at 5.88 Å)", "energy_meV_per_magnetic_atom": -13.9}, {"order": "parallel spins", "energy_meV_per_magnetic_atom": 0}, {"order": "spins opposed in none of the Ce–Ce pairs at 3.76 Å, none at 3.79 Å, none at 5.31 Å and all at 5.88 Å", "energy_meV_per_magnetic_atom": 0.0}, {"order": "spins opposed in none of the Ce–Ce pairs at 3.76 Å, all at 3.79 Å, none at 5.31 Å and all at 5.88 Å", "energy_meV_per_magnetic_atom": 3.5}]}, "structure": {"origin_choice": 2, "cell": {"a": 3.756, "c": 7.944}, "sites": [["Ce", "2c", 0.25, 0.25, 0.3303], ["Ni", "2a", 0.75, 0.25, 0], ["P", "2c", 0.25, 0.25, 0.8504], ["N", "2c", 0.25, 0.25, 0.6335]], "relaxed_in": "r²SCAN", "starting_structure": "a calculated one from the Alexandria database"}, "ground_state": {"method": "r²SCAN", "program": "dft", "energy_above_hull_meV_per_atom": 0}, "notes_on_the_results": {"notes": ["By their coarse meshes of k-points, the list's energies can be several meV off.", "Spins are opposed in half of the Ce–Ce pairs at 3.76 Å and in half at 3.79 Å. The spins form alternating (102) layers, 2.7 Å apart. The pairs that N bridges at over 140° are Ce–N–Ce at 5.31 Å (168°), all opposed.", "This is the lowest state found from seven collinear starts. The list's distances and energies, per Ce, are from rougher runs with fewer k-points, on the structure relaxed from parallel spins. With the full k-points, and relaxed only where that promised a gain, this state lies 15.7 meV per Ce below parallel spins. Relaxing this order promised next to no gain, so its structure is the one to which the parallel start relaxed. The list leaves out further states, from +4.6 up."]}}